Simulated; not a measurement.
{"formula": "LiCu(SO4)F", "space_group": "C2/c", "property": "refractive index and optical absorption", "method": {"name": "r²SCAN by independent particles, moved to HSE06's gap, without excitons, local fields, phonons or spin–orbit coupling", "program": "dft", "known_error": "We have no test on magnets, and in our tests on 54 other crystals with direct gaps over 1.2 eV, it missed the refractive index measured below the gap by 3% on average."}, "notes": ["The onsets share the error of HSE06's gap. In our tests on nine magnetic oxides of copper, HSE06's gap was always wider than the measured one, by 1.4 eV on average.", "The remaining notes are on the crystal's structure and ground state.", "r²SCAN can choose the wrong magnetic order, or give one to a crystal that really has none."], "caution": "Some of these results are doubtful; see the notes after them.", "structure": {"cell": {"a": 12.795, "b": 6.103, "c": 10.077, "beta": 117.19}, "sites": [["Li", "8f", 0.0445, 0.2313, 0.4947], ["Cu", "8f", 0.1417, 0.0982, 0.8318], ["S", "8f", 0.1707, 0.412, 0.2923], ["O", "8f", 0.0852, 0.4474, 0.1378], ["O", "8f", 0.1402, 0.2188, 0.3577], ["O", "8f", 0.1759, 0.4023, 0.8907], ["O", "8f", 0.209, 0.1224, 0.6935], ["F", "8f", 0.0275, 0.0866, 0.902]], "relaxed_in": "r²SCAN", "starting_structure": "a calculated one from the Materials Project"}, "values": {"refractive_index_at_long_wavelengths": 1.64, "electronic_permittivity": 2.7, "refractive_index_at_589_nm": 1.67, "refractive_index_at_589_nm_by_polarisation": {"at 56° from c": 1.58, "at 29° from a": 1.66, "along b": 1.75}, "birefringence_at_long_wavelengths": 0.15, "birefringence_at_589_nm": 0.177, "abbe_number": 38, "onset_of_direct_absorption_at_1_per_μm_eV": 4.39, "onset_above_band_gap_eV": 0.03, "onset_of_direct_absorption_at_10_per_μm_eV": 4.83, "direct_absorption_at_589_nm_per_μm": 0, "efficiency_of_an_ideal_solar_cell_0.5_μm_thick_by_direct_absorption_percent": 0.0}, "ground_state": {"method": "r²SCAN", "program": "dft", "energy_above_hull_meV_per_atom": 4, "magnetic_order": "antiferromagnetic"}, "notes_on_the_results": {"notes": ["Every transition is moved up by 2.75 eV, which makes the least direct gap 4.39 eV, as in HSE06. The band gap in HSE06 is 4.36 eV, and without phonons nothing is absorbed between the two.", "The transition across r²SCAN's least direct gap is weak: its Kane energy 2|p|²/m is 0.01 eV, as a mean over polarisations. That is summed over the 2 transitions within about 0.03 eV of the lowest. No transition at that point up to 3.0 eV higher has a mean Kane energy of 1 eV.", "The polarisations' onsets lie close together: their spread, from where one reaches 1 per μm to where all do, is 0.01 eV.", "Up to 11 eV, the mean ε₂, smoothed, has peaks of 1.9 at 4.9 eV, 1.3 at 5.4 eV and 0.70 at 8.1 eV.", "The shift exceeds the gap that it corrects, so the strength of the absorption near the edge is uncertain. Where that absorption is strong, the index is uncertain too, even at long wavelengths. In a magnet one shift for all transitions is crude, and those within an ion's own shell, which colour many such crystals, are missing. Local fields, which are strong in a molecule or a molecular ion, would lower the index most along its bonds, and can halve the birefringence.", "The remaining notes are on the crystal's structure and ground state.", "Without a U, the gap in r²SCAN of a compound with moments on an open d shell can be several times too narrow."]}, "run_times": {"this_property": ["HSE06 single point with band energies (64 atoms, 12 k-points, bands at 6 k-points, spin-polarised): 3.5 min on 32 vCPUs (AMD EPYC).", "r²SCAN single point with independent-particle optics, 2 runs (64 atoms, 60 k-points, spin-polarised): 7.3 min (1 k-point for the optics, 85 empty bands) and 1.9 h (163 empty bands) on 16 vCPUs (AMD EPYC).", "Together these used 34 vCPU-hours."]}}